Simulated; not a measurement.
{"formula": "Ba3Gd2P4S16", "space_group": "Pbcn", "property": "relaxed structure and ground state", "method": {"name": "r²SCAN+D4", "program": "dft", "in_general": "The crystal is relaxed with density functional theory in a plane-wave PAW code, using r²SCAN+D4, with spin. That is r²SCAN, a meta-GGA functional, with the D4 correction for dispersion forces. DFT starts from a learned potential's guess (PET-MAD or PET-OMat) where that lies near the starting structure, and from the starting structure too where the guess goes far. A few collinear magnetic orders are tried wherever a moment survives, and the relaxation keeps the starting symmetry unless such an order lowers it. All this is at 0 K, for perfectly ordered crystals, without zero-point energy, spin–orbit coupling or a Hubbard U. D4 adds an attraction between pairs of atoms, whose strength goes by their elements, their numbers of neighbours and their estimated charges, and a term for triples. For many elements the pairs' strength can change abruptly with the number of neighbours, which put steps of up to 40 meV per atom in the energies of their measured crystals as we scaled the cells. Such steps turned up with Be, Na, Mg, K, Ca, Cr, Mn, Fe, Co, Ni, Rb, Sr, Tc, Ru, Pd, In, Sn, Cs, Ba, Eu, Re, Os, Tl and Pb, though seldom with some of them. Smaller ones, of up to about 7 meV per atom, also turned up with some of the other elements, most often Mo and W."}, "notes": ["The dispersion term of r²SCAN+D4 can change abruptly with an atom's number of neighbours. As we scaled measured crystals' cells, this put steps of up to 10 meV per atom in the energies of some with Ba. We didn't check this crystal or its elements' references for such a step. One could make its cell and energy wrong."], "values": {"volume_Å3_per_atom": 25.04, "density_g_per_cm3": 3.62, "formation_energy_eV_per_atom": -1.392, "band_gap_eV": 2.6, "least_direct_gap_eV": 2.6, "magnetic_order": "antiferromagnetic", "net_spin_moment_μB_per_formula_unit": 0.0, "largest_atomic_spin_moment_μB": 6.98}, "structure": {"cell": {"a": 19.175, "b": 10.295, "c": 12.684}, "sites": [["Ba", "4c", 0, 0.1186, 0.25], ["Ba", "8d", 0.228, 0.2126, 0.6109], ["Gd", "8d", 0.074, 0.371, 0.8877], ["P", "8d", 0.1035, 0.4959, 0.1399], ["P", "8d", 0.1309, 0.0593, 0.9525], ["S", "8d", 0.0171, 0.3876, 0.1006], ["S", "8d", 0.0318, 0.1166, 0.9149], ["S", "8d", 0.0696, 0.3186, 0.6682], ["S", "8d", 0.1462, 0.0671, 0.1135], ["S", "8d", 0.1497, 0.1197, 0.3957], ["S", "8d", 0.1532, 0.4337, 0.2692], ["S", "8d", 0.1691, 0.4941, 0.5149], ["S", "8d", 0.1929, 0.204, 0.8877]], "relaxed_in": "r²SCAN+D4", "starting_structure": "a measured one from the Crystallography Open Database", "before_relaxation": {"space_group": "Pbcn", "cell": {"a": 19.127, "b": 10.28, "c": 12.648}, "sites": [["Ba", "4c", 0, 0.1196, 0.25], ["Ba", "8d", 0.2279, 0.2108, 0.6111], ["Gd", "8d", 0.0737, 0.3714, 0.8871], ["P", "8d", 0.1032, 0.4957, 0.1396], ["P", "8d", 0.131, 0.0597, 0.9517], ["S", "8d", 0.0167, 0.3871, 0.1005], ["S", "8d", 0.032, 0.1165, 0.9139], ["S", "8d", 0.0699, 0.3188, 0.6674], ["S", "8d", 0.1464, 0.0685, 0.1126], ["S", "8d", 0.1505, 0.1185, 0.3946], ["S", "8d", 0.1529, 0.4325, 0.2688], ["S", "8d", 0.1688, 0.4931, 0.5148], ["S", "8d", 0.193, 0.205, 0.8859]]}}, "measured": ["The calculation began from the structure of COD 4000672 (Klawitter et al., Chemistry of Materials, 2005, doi:10.1021/cm051860n)."], "notes_on_the_results": {"notes": ["Relaxed Ba₃Gd₂P₄S₁₆: space group Pbcn, 100 atoms in the primitive cell, 25.04 Å³ per atom, 3.62 g/cm³", "Neighbours: Ba1 has 8 S at 3.26 to 3.41 Å. Ba2 has 9 S at 3.23 to 3.58 Å. Gd has 8 S at 2.76 to 3.04 Å. P1 and P2 have 4 S at 2.00 to 2.08 Å. S1 and S3 have 1 P at 2.05 to 2.06 Å, 2 Gd at 2.84 to 3.04 Å and 1 Ba at 3.31 to 3.37 Å. S2 and S6 have 1 P at 2.00 to 2.05 Å, 1 Gd at 2.76 to 2.93 Å and 1 Ba at 3.26 to 3.39 Å. S4 has 1 P at 2.06 Å and 3 Ba (1 at 3.28, 1 at 3.31 and 1 at 3.34 Å). S5 has 1 P at 2.01 Å and 2 Ba at 3.26 and 3.41 Å. S7 and S8 have 1 P at 2.03 to 2.08 Å, 1 Gd at 2.80 to 2.86 Å and 2 Ba at 3.23 to 3.58 Å. The shortest Ba–P distance is 3.85 Å.", "Formation energy: −1.392 eV per atom, from bcc Ba (space group Im-3m), ferromagnetic hcp Gd (space group P6_3/mmc), black P (space group Cmce; measured enthalpies usually start from red P or else from white P, which lies higher) and orthorhombic S₈ (space group Fddd).", "Magnetism: undecided, since the lowest states are too close to rank with confidence. One has a net moment of 7.0 μB per formula unit, and the results here are for another, which is antiferromagnetic, with no net moment. Spins are parallel out to 4.50 Å, and opposed in all of the Gd–Gd pairs at 4.82 Å. The spins form alternating (010) layers, 2.5 to 2.7 Å apart. The moments within atomic spheres, whose radii are about 0.4 of each atom's shortest bond and so grow with it, are Gd ±6.98 μB. A doubled cell would be over our limit of 160 atoms, so spins that are one cell apart were parallel in every start.", "This is the lowest state found from 25 collinear starts. On the structure relaxed from parallel spins, rougher runs with fewer k-points give the states these energies in meV per Gd, by the share of Gd–Gd pairs that are opposed: this order (none at 4.50 Å, all at 4.82 Å and none at 8.49 Å), −0.2; none at 4.50 Å, all at 4.82 Å and all at 8.49 Å, −0.2; none at 4.50 Å, half at 4.82 Å and half at 8.49 Å, −0.1; 1/4 at 4.50 Å, 3/4 at 4.82 Å and 1/4 at 8.49 Å, −0.1; parallel, 0; all at 4.50 Å, none at 4.82 Å and none at 8.49 Å, +0.1. With the full k-points, and relaxed only where that promised a gain, this state lies 0.2 meV per Gd below parallel spins. Relaxing this order promised next to no gain, so its structure is the one to which the parallel start relaxed. The list leaves out further states, from −0.1 up.", "Band gap (r²SCAN+D4): 2.60 eV, direct, at a point near k = (0, 0, 0.16). The conduction bands are as low at a point near k = (0.08, 0.25, 0.17), to within 0.01 eV. Here k is in the reciprocal axes of the conventional cell."]}, "run_times": {"this_calculation": ["The learned potential PET-OMat, first guess at the structure, which DFT may not use (100 atoms): 11 s on 4 vCPUs (AMD EPYC).", "r²SCAN+D4 single point, 29 runs (100 atoms, spin-polarised): from 39 s (4 k-points, light settings) to 8.0 min (18 k-points) on 16 vCPUs, summing to 54 min.", "r²SCAN+D4 relaxation (100 atoms, 4 k-points, spin-polarised, 7 steps): 6.2 min on 16 vCPUs (Intel Xeon).", "r²SCAN+D4 single point with band energies, 3 runs (100 atoms, 18 k-points, spin-polarised): from 6.1 min (bands at 20 k-points) to 14 min (bands at 21 k-points) on 16 vCPUs (Intel Xeon), summing to 32 min.", "Together these used 25 vCPU-hours."]}}